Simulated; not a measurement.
{"formula": "Na3Yb2CrO6", "space_group": "C2/m", "property": "band gap", "method": {"name": "HSE06, without phonons or spin–orbit coupling", "program": "dft", "known_error": "In our tests on 44 magnetic insulators of 3d metals, HSE06 missed the measured gap, mostly an edge of absorption, by 0.7 eV on average, and was usually too wide."}, "notes": ["Whether the gap is direct is judged in the zone of the magnetic cell, which is twice as large as the crystal's primitive cell and folds its bands.", "Excitations within a partly filled d shell can absorb light far below this gap.", "HSE06 with spin–orbit coupling isn't set up here for magnets.", "Spin–orbit coupling, which is left out, splits a partly filled f shell, and may change this gap markedly.", "The remaining notes are on the crystal's structure and ground state.", "r²SCAN binds trivalent Yb too weakly, by about 0.6 eV for each Yb atom beyond its usual error, and divalent YbCl₂ by 0.4, in our tests against measurement. It also puts Yb's filled 4f levels too high, which narrows the gap of a compound of divalent Yb or closes it.", "r²SCAN+U can choose the wrong magnetic order, or give one to a crystal that really has none."], "caution": "The crystal's structure or ground state is in some doubt; see the notes after the results.", "structure": {"cell": {"a": 5.58, "b": 9.673, "c": 5.725, "beta": 108.75}, "sites": [["Na", "2a", 0, 0, 0], ["Na", "4g", 0, 0.3414, 0], ["Yb", "4h", 0, 0.167, 0.5], ["Cr", "2d", 0, 0.5, 0.5], ["O", "4i", 0.2559, 0, 0.7041], ["O", "8j", 0.2241, 0.3444, 0.7076]], "relaxed_in": "r²SCAN+U (U = 1 eV on Cr)", "starting_structure": "a calculated one from the Open Quantum Materials Database"}, "values": {"band_gap_eV": 4.45, "gap_type": "indirect", "least_direct_gap_eV": 4.49, "band_gap_with_spin_orbit_eV": null, "sizes_of_the_largest_moments_within_atomic_spheres_μB": {"Cr": 2.53, "Yb": 0.98}}, "ground_state": {"method": "r²SCAN+U", "program": "dft", "energy_above_hull_meV_per_atom": 42, "band_gap_eV": 0.81, "magnetic_order": "antiferromagnetic", "kind_of_order_is_decided_in_this_method": false}, "notes_on_the_results": {"notes": ["The remaining notes are on the crystal's structure and ground state.", "The magnetic order is undecided, since the lowest states are too close to rank with confidence.", "A further run with spin–orbit coupling ended with markedly other moments than the ground state's, which may or may not be the coupling's doing."]}, "run_times": {"this_property": ["HSE06 single point with band energies (24 atoms, 30 k-points, bands at 5 k-points, spin-polarised): 12 min on 16 vCPUs (Intel Xeon)."]}}